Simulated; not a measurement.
{"formula": "C14H14N8S4", "space_group": "P2_1/c", "property": "Bader charges", "method": {"name": "r²SCAN+rVV10, with Bader's analysis of the density", "program": "our DFT code", "known_error": "In our tests on over 100 crystals, our DFT code's and VASP's mean charges of an element differed by 0.01 e in the median, and by about 0.3 e at most, in perchlorates, where our DFT code's match a calculation with all the electrons."}, "notes": ["Sites are numbered by element in the order of the structure's list, and are given only where an element's atoms differ by 0.05 e or more.", "A Bader charge is not an oxidation state: in a salt it's usually smaller, and in an alloy it also counts how the atoms share the space.", "Our own script averages the atoms' charges, and gives any maximum of the density on a bond between two like atoms of a non-metal or metalloid to those atoms.", "The remaining notes are on the crystal's structure and ground state.", "In a crystal of molecules, the gap in r²SCAN+rVV10 was typically 35 to 45% narrower than by G₀W₀ in our tests."], "structure": {"cell": {"a": 6.992, "b": 7.731, "c": 16.654, "beta": 104.21}, "sites": [["C", "4e", 0.0264, 0.0678, 0.1244], ["C", "4e", 0.0884, 0.5353, 0.9891], ["C", "4e", 0.1414, 0.0194, 0.4178], ["C", "4e", 0.2095, 0.66, 0.0377], ["C", "4e", 0.2555, 0.2109, 0.7003], ["C", "4e", 0.3051, 0.5511, 0.8974], ["C", "4e", 0.3693, 0.7246, 0.0121], ["H", "4e", 0.0558, 0.1155, 0.3775], ["H", "4e", 0.1443, 0.0809, 0.9642], ["H", "4e", 0.1827, 0.7091, 0.0948], ["H", "4e", 0.223, 0.0599, 0.8714], ["H", "4e", 0.3486, 0.5107, 0.8419], ["H", "4e", 0.3996, 0.228, 0.6016], ["H", "4e", 0.4622, 0.6772, 0.549], ["N", "4e", 0.1143, 0.0514, 0.9024], ["N", "4e", 0.1602, 0.1101, 0.085], ["N", "4e", 0.2837, 0.233, 0.1284], ["N", "4e", 0.4175, 0.6725, 0.943], ["S", "4e", 0.0503, 0.1792, 0.218], ["S", "4e", 0.3875, 0.0607, 0.763]], "relaxed_in": "r²SCAN+rVV10", "starting_structure": "a measured one from the Crystallography Open Database"}, "values": {"mean_charges_e": {"C": 0.32, "H": 0.26, "N": -1.08, "S": 0.12}, "charges_of_unlike_sites_e": {"C1": 1.1, "C2": -0.01, "C3": -0.03, "C4": -0.02, "C5": 0.13, "C6": 0.54, "C7": 0.55, "H1": 0.08, "H2": 0.49, "H3": 0.09, "H4": 0.47, "H5": 0.1, "H6": 0.55, "H7": 0.07, "N1": -1.31, "N2": -0.8, "N3": -0.89, "N4": -1.33, "S1": 0.26, "S2": -0.02}, "mean_basin_volumes_Å3": {"C": 9.3, "H": 4.7, "N": 14.5, "S": 29.5}}, "ground_state": {"method": "r²SCAN+rVV10", "program": "our DFT code", "energy_above_hull_meV_per_atom": 209, "magnetic_order": "none"}, "notes_on_the_results": {"notes": ["The remaining notes are on the crystal's structure and ground state.", "Its volume ends 8% smaller than in the measured structure from which it began. The calculation leaves out thermal and zero-point expansion."]}, "run_times": {"this_property": ["Our DFT code, r²SCAN+rVV10 single point with Bader charges (80 atoms, 48 k-points): 68 s on 16 vCPUs (Intel Xeon)."]}}